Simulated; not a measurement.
{"material": "amorphous SiO₂/largely crystalline HfO₂ with an oxide layer of 50% Lu and 50% Sr", "family": "dipole layers between amorphous silica and largely crystalline hafnia", "design": {"dopant": "Sr", "codopant": "Lu", "share": 50}, "added_cations_1e14_per_cm2": {"Lu": 3.63, "Sr": 3.63}, "method": "Learned potentials made this structure. NEP89 quenched the two films, and PET-MAD relaxed them, and then, with every mass set to 25 u, melted the middle of the stack at 5000 K, held it at 3200 K for 4.5 ps, cooled it to 1400 K in 9 ps and then to 100 K, and relaxed it. r²SCAN at 500 eV (PAW, Γ point, dipole correction) then relaxed it for up to 12 steps, towards 0.12 eV/Å. Atoms tagged 0 stayed where the potentials put them, and those tagged 2 moved as one body. The undoped stacks' and crystalline oxides' values were calculated beforehand in the DFT code, with the same PAW files. A threshold shift is the vacuum step of a blank, which is the same stack with a layer of HfO₂, less this stack's.", "check_against_measurements": "This method missed its check: for six elements, differences between mean shifts were 0.32 V off, where 0.25 was allowed and predicting no change gives 0.44. That supports a large change's direction, and not its size. The other quantities are unchecked. No measured shift was compared for Lu. Measured with Sr alone, in other stacks: the most negative of five caps of unknown dose (Kirsch et al., Applied Physics Letters, 2008), whose shifts were 0.25 to 0.6 V in size (Sivasubramani et al., VLSI Symposium 2007).", "limits": "There is no silicon channel, gate metal or fixed charge, and the layer was put at the interface by hand. The potentials have no explicit long-range electrostatics. PET-MAD's energies favour large dipoles more than r²SCAN's do, so it probably exaggerates differences between layers. The slab's free faces can set its gap. The melt's height is fixed by an assumed volume for each oxide, which the added thickness mostly repeats.", "note": "This is one small glass. Its step scatters from glass to glass by 0.6 to 1.2 V, depending on the layer, so only the mean of many is a prediction. A state's shares are as the DFT code divides it among the atoms, and another division would give other shares.", "zero_of_the_shifts": "The blank only adds HfO₂ to HfO₂, which should shift nothing, yet its vacuum step lies 0.26 ± 0.05 V from that of the stack with no layer, for an unknown cause. So the zero of these shifts is unsure by about that much, and those from the blank were mostly more negative than the measured ones.", "threshold_shift_of_all_cells_V": {"mean": -0.801, "standard_error": 0.08, "cells": 128, "mean_from_the_stack_with_no_layer": -0.537}, "r2SCAN": {"vacuum_step_hafnia_less_silica_eV": -1.379, "slab_gap_eV": 4.2, "highest_filled_state_shares": {"O": 0.92, "Si": 0.02, "Hf": 0.01, "Lu": 0.04, "Sr": 0.01}, "lowest_empty_state_shares": {"O": 0.39, "Si": 0.0, "Hf": 0.6, "Lu": 0.0, "Sr": 0.0}, "threshold_shift_V": -0.476, "largest_force_left_eV_per_angstrom": 0.261, "dopants": {"Lu": {"effective_coordination_number": 4.84, "oxygen_bond_angstrom": 2.182, "share_of_its_oxygens_on_Si": 0.53, "share_of_its_oxygens_on_Hf": 0.42}, "Sr": {"effective_coordination_number": 5.33, "oxygen_bond_angstrom": 2.492, "share_of_its_oxygens_on_Si": 0.8, "share_of_its_oxygens_on_Hf": 0.35}}, "Si_O_Si_bridges": 39, "oxygens_on_one_Si": 18, "O_O_bonds": 0}, "structure_from_the_learned_potentials": {"cell_angstrom": [10.5, 10.5, 29.0], "elements": "O O O O O O O O O O Si O O Si O Si O Si Si Si O O Si O Si Si O O O O O O O O O Si Si Si Si O O O O Si Si Si Si O O O O O O Si O Si Si Si O Si Si O O O Si O O O O O O O Hf O O Hf O O O Hf Hf O Hf O Hf Hf Hf Hf O Hf O O Hf O O O Hf Hf Hf O O O O O O O O O O O O Hf Hf O Hf Hf O O O Hf O O Hf O O O O O Hf O O O O O O Hf O O Hf O O O O Hf O O Lu Sr Sr Lu O O O O O Sr Lu Sr Lu O O O", "tags": "000000101001100110010111001110000001011111110011010100101011101010111111111211222211112211212122112222211112221211221211111121212122122122112222111111111111111111", "positions_angstrom": [[5.554, 1.892, 6.218], [6.562, 4.452, 5.71], [10.26, 9.547, 7.655], [0.335, 1.472, 8.774], [4.855, 10.169, 7.582], [3.696, 0.195, 5.242], [8.694, 5.343, 11.916], [0.95, 10.071, 5.329], [2.502, 0.442, 12.03], [6.982, 8.707, 7.683], [5.445, 3.518, 6.512], [3.003, 4.797, 14.629], [2.664, 3.195, 12.113], [2.313, 3.588, 6.146], [0.058, 5.784, 7.921], [3.537, 7.267, 9.702], [10.474, 7.233, 12.264], [0.138, 5.9, 6.306], [1.889, 1.726, 8.378], [4.496, 4.42, 15.255], [4.656, 7.613, 8.488], [2.083, 6.946, 9.014], [9.66, 9.197, 16.18], [8.072, 3.39, 8.944], [2.177, 0.62, 5.702], [10.296, 10.442, 8.984], [8.613, 9.241, 11.397], [2.19, 9.928, 14.39], [6.548, 1.422, 13.871], [8.821, 9.131, 5.625], [3.919, 3.954, 6.054], [5.776, 3.847, 8.102], [0.394, 7.495, 5.957], [2.238, 0.575, 7.31], [6.264, 9.827, 5.442], [7.045, 8.806, 11.116], [7.304, 8.705, 6.07], [3.132, 1.851, 11.368], [0.581, 6.422, 9.324], [5.085, 3.672, 13.809], [8.712, 0.613, 9.146], [6.552, 4.908, 10.423], [3.45, 8.617, 10.578], [10.293, 5.615, 11.969], [7.601, 5.665, 6.152], [6.919, 4.729, 8.906], [5.134, 2.043, 13.497], [0.301, 9.484, 12.662], [7.612, 5.646, 7.775], [3.95, 5.997, 10.581], [9.173, 5.46, 5.706], [6.696, 4.157, 18.109], [2.057, 3.175, 7.693], [10.387, 9.056, 6.113], [0.409, 9.835, 10.301], [5.102, 0.3, 6.098], [7.223, 5.876, 11.548], [5.566, 8.991, 8.448], [0.509, 5.293, 10.531], [1.33, 0.115, 13.169], [8.617, 2.126, 9.738], [7.103, 7.134, 5.615], [6.252, 5.95, 12.796], [1.957, 2.213, 5.28], [10.196, 8.617, 11.263], [1.336, 4.87, 5.796], [6.125, 9.477, 9.93], [3.934, 1.442, 14.435], [8.838, 2.273, 11.254], [10.111, 7.605, 9.879], [2.813, 1.727, 9.758], [7.236, 7.259, 10.721], [4.879, 2.994, 18.365], [2.898, 7.056, 18.027], [10.206, 4.131, 18.357], [1.273, 7.194, 22.226], [8.23, 6.937, 20.08], [8.27, 1.688, 20.136], [8.272, 5.829, 23.702], [10.023, 4.529, 23.33], [4.775, 1.945, 22.229], [4.775, 5.826, 23.698], [9.909, 5.681, 19.652], [4.773, 1.69, 20.08], [1.252, 2.708, 17.982], [8.12, 8.188, 18.376], [6.521, 9.778, 23.328], [6.525, 4.533, 23.329], [0.571, 1.477, 13.462], [6.45, 0.275, 19.634], [6.521, 8.306, 21.936], [9.843, 1.672, 18.077], [1.272, 1.944, 22.23], [1.262, 6.663, 20.029], [1.271, 8.634, 23.751], [8.271, 0.576, 23.705], [3.137, 5.758, 19.598], [9.96, 0.294, 19.587], [10.021, 9.78, 23.329], [3.024, 3.055, 21.944], [10.023, 3.056, 21.942], [8.27, 8.635, 23.748], [4.776, 3.386, 23.755], [3.283, 1.54, 17.962], [1.283, 1.67, 19.892], [4.774, 6.946, 20.067], [2.548, 4.123, 18.565], [4.769, 0.576, 23.701], [10.023, 8.305, 21.939], [3.023, 8.307, 21.939], [4.558, 3.31, 16.417], [8.272, 7.194, 22.223], [2.955, 0.279, 19.554], [1.164, 9.547, 19.746], [4.772, 7.194, 22.224], [3.024, 4.529, 23.331], [4.643, 9.688, 19.612], [1.273, 5.825, 23.699], [1.617, 2.197, 16.087], [6.49, 5.618, 19.584], [6.502, 6.977, 18.087], [8.272, 4.451, 20.037], [1.188, 8.182, 18.185], [4.7, 9.676, 16.054], [8.274, 3.386, 23.755], [9.935, 7.022, 18.198], [10.02, 5.777, 21.743], [8.269, 9.659, 19.882], [8.273, 1.943, 22.23], [2.581, 9.671, 17.674], [1.272, 3.383, 23.758], [3.015, 0.528, 21.744], [4.785, 4.467, 19.732], [3.023, 5.778, 21.744], [10.018, 0.527, 21.745], [3.104, 0.418, 15.981], [4.772, 8.634, 23.752], [6.52, 0.528, 21.744], [8.33, 3.036, 18.644], [6.624, 9.548, 18.014], [1.27, 0.575, 23.703], [6.524, 5.778, 21.741], [6.525, 3.056, 21.941], [3.021, 9.781, 23.329], [9.259, 10.432, 15.277], [8.316, 8.244, 16.242], [1.594, 3.256, 14.003], [6.878, 0.433, 16.042], [8.733, 0.742, 13.007], [4.074, 9.25, 12.381], [9.822, 9.566, 17.838], [4.711, 1.663, 11.901], [0.567, 8.355, 16.121], [3.732, 7.409, 13.28], [5.24, 5.768, 15.585], [6.335, 7.503, 14.653], [4.729, 8.372, 17.923], [1.57, 7.155, 14.291], [4.161, 5.448, 12.536], [6.237, 9.077, 12.497], [6.589, 1.698, 18.142], [0.472, 4.915, 13.253]]}, "structure_after_r2SCAN": {"cell_angstrom": [10.5, 10.5, 29.0], "elements": "O O O O O O O O O O Si O O Si O Si O Si Si Si O O Si O Si Si O O O O O O O O O Si Si Si Si O O O O Si Si Si Si O O O O O O Si O Si Si Si O Si Si O O O Si O O O O O O O Hf O O Hf O O O Hf Hf O Hf O Hf Hf Hf Hf O Hf O O Hf O O O Hf Hf Hf O O O O O O O O O O O O Hf Hf O Hf Hf O O O Hf O O Hf O O O O O Hf O O O O O O Hf O O Hf O O O O Hf O O Lu Sr Sr Lu O O O O O Sr Lu Sr Lu O O O", "tags": "000000101001100110010111001110000001011111110011010100101011101010111111111211222211112211212122112222211112221211221211111121212122122122112222111111111111111111", "positions_angstrom": [[5.554, 1.892, 6.218], [6.562, 4.452, 5.71], [10.26, 9.547, 7.655], [0.335, 1.472, 8.774], [4.855, 10.169, 7.582], [3.696, 0.195, 5.242], [8.463, 5.213, 11.781], [0.95, 10.071, 5.329], [2.405, 0.484, 11.97], [6.982, 8.707, 7.683], [5.445, 3.518, 6.512], [2.597, 4.913, 14.463], [2.468, 3.237, 12.078], [2.313, 3.588, 6.146], [0.058, 5.784, 7.921], [3.471, 7.315, 9.65], [10.084, 7.223, 12.214], [0.138, 5.9, 6.306], [1.889, 1.726, 8.378], [3.996, 4.567, 15.262], [4.656, 7.613, 8.488], [1.977, 7.095, 9.001], [9.318, 9.05, 15.936], [8.087, 3.447, 9.029], [2.177, 0.62, 5.702], [10.296, 10.442, 8.984], [8.482, 9.329, 11.348], [2.088, 9.891, 14.211], [6.563, 1.765, 13.814], [8.821, 9.131, 5.625], [3.919, 3.954, 6.054], [5.776, 3.847, 8.102], [0.394, 7.495, 5.957], [2.238, 0.575, 7.31], [6.264, 9.827, 5.442], [6.92, 8.86, 11.161], [7.304, 8.705, 6.07], [3.034, 1.91, 11.368], [0.503, 6.493, 9.304], [4.732, 3.728, 13.949], [8.718, 0.658, 9.143], [6.345, 4.981, 10.339], [3.439, 8.651, 10.549], [10.024, 5.613, 11.882], [7.601, 5.665, 6.152], [6.919, 4.729, 8.906], [5.048, 2.153, 13.576], [0.226, 9.393, 12.598], [7.612, 5.646, 7.775], [3.784, 5.987, 10.482], [9.173, 5.46, 5.706], [6.298, 3.932, 17.835], [2.057, 3.175, 7.693], [10.387, 9.056, 6.113], [0.354, 9.807, 10.301], [5.102, 0.3, 6.098], [7.005, 5.837, 11.54], [5.566, 8.991, 8.448], [0.404, 5.376, 10.521], [1.189, 0.097, 13.032], [8.78, 2.186, 9.706], [7.103, 7.134, 5.615], [6.017, 5.792, 12.775], [1.957, 2.213, 5.28], [10.017, 8.617, 11.215], [1.336, 4.87, 5.796], [6.077, 9.504, 9.927], [4.137, 1.251, 14.586], [9.236, 2.347, 11.165], [9.965, 7.637, 9.814], [2.809, 1.759, 9.752], [7.093, 7.294, 10.878], [4.541, 2.763, 18.123], [2.485, 6.858, 17.769], [9.685, 3.938, 17.973], [0.87, 6.964, 21.944], [7.875, 6.7, 19.807], [7.852, 1.467, 19.845], [7.87, 5.598, 23.419], [9.62, 4.299, 23.048], [4.372, 1.714, 21.946], [4.372, 5.595, 23.416], [9.54, 5.451, 19.35], [4.392, 1.464, 19.818], [0.78, 2.545, 17.734], [7.777, 7.984, 18.129], [6.118, 9.547, 23.046], [6.123, 4.302, 23.046], [0.406, 1.425, 13.349], [6.067, 0.035, 19.342], [6.118, 8.075, 21.654], [9.456, 1.453, 17.82], [0.869, 1.713, 21.948], [0.844, 6.53, 19.784], [0.869, 8.404, 23.469], [7.868, 0.346, 23.423], [2.7, 5.57, 19.35], [9.577, 0.088, 19.333], [9.618, 9.549, 23.046], [2.621, 2.824, 21.662], [9.62, 2.825, 21.66], [7.867, 8.404, 23.466], [4.373, 3.155, 23.473], [2.913, 1.377, 17.709], [0.881, 1.443, 19.636], [4.41, 6.734, 19.775], [1.805, 4.016, 18.563], [4.366, 0.345, 23.418], [9.62, 8.074, 21.656], [2.62, 8.076, 21.656], [3.86, 3.48, 16.419], [7.869, 6.963, 21.941], [2.575, 0.074, 19.291], [0.782, 9.344, 19.5], [4.369, 6.963, 21.942], [2.621, 4.299, 23.048], [4.258, 9.471, 19.304], [0.871, 5.594, 23.417], [1.244, 2.238, 15.858], [6.103, 5.387, 19.312], [6.205, 6.737, 17.831], [7.88, 4.224, 19.756], [0.811, 8.001, 17.947], [4.369, 9.342, 15.847], [7.871, 3.156, 23.473], [9.576, 6.815, 17.92], [9.617, 5.546, 21.461], [7.89, 9.431, 19.638], [7.87, 1.712, 21.948], [2.204, 9.505, 17.429], [0.869, 3.152, 23.476], [2.612, 0.297, 21.462], [4.344, 4.264, 19.41], [2.62, 5.548, 21.462], [9.616, 0.296, 21.463], [2.933, 0.195, 15.866], [4.37, 8.403, 23.47], [6.117, 0.297, 21.462], [7.928, 2.821, 18.351], [6.272, 9.312, 17.738], [0.867, 0.344, 23.42], [6.122, 5.547, 21.459], [6.123, 2.826, 21.659], [2.618, 9.55, 23.047], [8.929, 10.303, 15.056], [7.991, 8.082, 15.982], [1.24, 3.299, 13.9], [6.514, 0.193, 15.698], [8.592, 0.868, 12.879], [3.93, 9.26, 12.404], [9.45, 9.375, 17.599], [4.578, 1.803, 11.998], [0.233, 8.236, 15.877], [3.561, 7.361, 13.134], [4.67, 5.93, 15.687], [6.043, 7.367, 14.566], [4.4, 8.024, 17.672], [1.338, 7.147, 14.099], [3.902, 5.375, 12.418], [6.109, 9.17, 12.542], [6.178, 1.453, 17.815], [0.152, 4.944, 13.195]]}, "run_times": ["melt and quench of 2 cells with the learned potential PET-MAD, 64 runs (162 atoms): 1,963 to 6,374 s each on 4 vCPUs (AMD EPYC, Intel Xeon).", "r²SCAN relaxation, 128 runs (162 atoms): 132 to 959 s each on 16 vCPUs (AMD EPYC, Intel Xeon).", "HSE06 single point, 4 runs (162 atoms): 443 to 1,154 s each on 16 vCPUs (AMD EPYC, Intel Xeon)."]}